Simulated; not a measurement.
{"formula": "LaCu", "space_group": "Cmcm", "property": "Bader charges", "method": {"name": "r²SCAN, with Bader's analysis of the density", "program": "our DFT code", "known_error": "In our tests on over 100 crystals, our DFT code's and VASP's mean charges of an element differed by 0.01 e in the median, and by about 0.3 e at most, in perchlorates, where our DFT code's match a calculation with all the electrons."}, "notes": ["A Bader charge is not an oxidation state: in a salt it's usually smaller, and in an alloy it also counts how the atoms share the space.", "Our own script averages the atoms' charges, and gives any maximum of the density on a bond between two like atoms of a non-metal or metalloid to those atoms.", "Electrons between the atoms, as in an electride, count as an atom's unless the density has a maximum there."], "caution": "The crystal's structure or ground state is in some doubt; see the notes after the results.", "structure": {"cell": {"a": 4.049, "b": 10.748, "c": 4.59}, "sites": [["La", "4c", 0, 0.1412, 0.25], ["Cu", "4c", 0, 0.4386, 0.25]], "relaxed_in": "r²SCAN", "starting_structure": "a calculated one from the Alexandria database"}, "values": {"mean_charges_e": {"La": 1.11, "Cu": -1.11}, "mean_basin_volumes_Å3": {"La": 26.6, "Cu": 23.4}}, "ground_state": {"method": "r²SCAN", "program": "our DFT code", "energy_above_hull_meV_per_atom": 14, "magnetic_order": "ferromagnetic", "kind_of_order_is_decided_in_this_method": false}, "notes_on_the_results": {"notes": ["The remaining notes are on the crystal's structure and ground state.", "The crystal lies 14 meV per atom above another structure of this formula, one from the Materials Project in space group Pnma.", "The magnetic order is undecided, since the lowest states are too close to rank with confidence. DFT often gives a metal weak moments that the real one lacks, so this one's may not be real."]}, "run_times": {"this_property": ["Our DFT code, r²SCAN single point with Bader charges, 2 runs (4 atoms, 2,112 k-points, spin-polarised): 60 to 63 s each on 16 vCPUs (AMD EPYC)."]}}